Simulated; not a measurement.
{"formula": "Ag6Zn5Sn", "space_group": "P2/m", "property": "electric field gradients and quadrupole couplings", "method": {"name": "r²SCAN", "program": "dft", "known_error": "In our tests on 74 crystals, 83 quadrupole couplings of various elements lay typically 10% from the measured ones, and within 25% four times in five, though small ones can be far off."}, "notes": ["The gradients are for atoms at rest. Vzz is the tensor's principal value of largest size. A coupling is the size of eQVzz/h, for the isotope's tabulated quadrupole moment Q (Stone, IAEA, INDC(NDS)-0833, 2021). A site's number counts its element's sites in the structure's order.", "Spin–orbit coupling is left out, which can move the gradients at and beside Sn. In our tests it moved some heavy elements' by next to nothing, and Bi's in Bi₂Se₃ by over half.", "The remaining notes are on the crystal's structure and ground state.", "r²SCAN puts grey tin, the reference for Sn, about 0.1 eV per atom too far below white tin, the metal (against the real difference in Mehl et al., arXiv:2010.07168). So a metal's formation energy can be about 0.1 eV too high for each Sn atom, as our fit to measured intermetallics also finds, with a wide scatter. That changes its energy above the hull only where elemental Sn is a competing phase."], "caution": "Some of these results are doubtful; see the notes after them.", "values": {"sites": {"Ag1": {"Vzz_1e21_V_per_m2": null}, "Ag2": {"Vzz_1e21_V_per_m2": 1.13, "asymmetry": 0.26}, "Zn1": {"Vzz_1e21_V_per_m2": -2.67, "asymmetry": 0.68, "Vzz_axis": "at 29° to its shortest bond (to Zn)", "isotope": "67Zn", "quadrupole_coupling_size_MHz": 7.87, "highest_NQR_line_MHz": 2.2}, "Zn2": {"Vzz_1e21_V_per_m2": -0.93, "asymmetry": 0.09, "Vzz_axis": "along c", "isotope": "67Zn", "quadrupole_coupling_size_MHz": 2.73, "highest_NQR_line_MHz": 0.818}, "Zn3": {"Vzz_1e21_V_per_m2": 1.27, "asymmetry": 0.65, "Vzz_axis": "at 79° to its shortest bond (to Ag)", "isotope": "67Zn", "quadrupole_coupling_size_MHz": 3.74, "highest_NQR_line_MHz": 1.05}, "Sn": {"Vzz_1e21_V_per_m2": -5.48, "asymmetry": 0.24}}}, "structure": {"cell": {"a": 4.731, "b": 6.069, "c": 7, "beta": 99.6}, "sites": [["Ag", "2i", 0, 0.2359, 0], ["Ag", "4o", 0.2707, 0.2418, 0.6465], ["Zn", "1d", 0.5, 0, 0], ["Zn", "2m", 0.2279, 0, 0.3199], ["Zn", "2n", 0.2164, 0.5, 0.3324], ["Sn", "1e", 0.5, 0.5, 0]], "relaxed_in": "r²SCAN", "starting_structure": "a calculated one from the Alexandria database"}, "ground_state": {"method": "r²SCAN", "program": "dft", "energy_above_hull_meV_per_atom": 70, "magnetic_order": "none"}, "notes_on_the_results": {"notes": ["In 10²¹ V/m², Vzz comes out as +1.03 (asymmetry 0.55) at Ag1. That isn't given as a value, since it changes much with the k-points.", "At Zn1, a coarser mesh of k-points changes the gradient by 12%.", "At Zn2, a coarser mesh of k-points changes the gradient by 16%.", "At Zn3, a coarser mesh of k-points changes the gradient by 9%.", "At Ag2 and Sn, a coarser mesh of k-points may change the gradient by up to a quarter, or by 0.04 × 10²¹ V/m² where it is small."]}, "run_times": {"this_property": ["r²SCAN single point with electric field gradients, 2 runs (12 atoms): 12 s (432 k-points) and 44 s (972 k-points) on 16 vCPUs."]}}